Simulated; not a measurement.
{"solid": "HfAl2", "about": "A crystal that was calculated as a possible film or rival in conductors' atomic layer deposition. It may be unstable, or no solid at these temperatures. It was relaxed from a database's structure, with no shaking. No other forms were searched, so this needn't be the lowest or the usual one.", "method": "Plane-wave PAW DFT, with no Hubbard U or spin–orbit coupling. rev-vdW-DF2 made the structures, and the other functionals are single points on those. Each energy had a search for lower electronic states, and is extrapolated to no smearing. optB88-vdW is close kin to rev-vdW-DF2, so their agreement shows little, and RPBE has no dispersion, which leaves layered and molecular crystals strained or unbound. Every functional's thermal terms come from rev-vdW-DF2's harmonic phonons (by phonopy), at a fixed volume, with no electronic, magnetic or configurational entropy. Melting, sublimation and other changes of phase are ignored.", "lab_check": "Against 26 measured enthalpies of formation of silicides and aluminides, the mean absolute error was 0.032 eV an atom (5.9% of the mean size) in rev-vdW-DF2, 0.046 (8.6%) in r²SCAN+rVV10, 0.049 (9.1%) in optB88-vdW and 0.026 (4.8%) in RPBE. In rev-vdW-DF2, 226 differences between them of over 0.1 eV an atom (0.29 on average) were 15% off, and 100% had the right sign. So rev-vdW-DF2 met our pass mark (0.07 eV an atom and 15%, with differences under 50% off and 85% right in sign). Other solids weren't checked.", "formation_in_eV_an_atom": {"from": "solid Hf and solid Al", "static_energy": {"rev-vdW-DF2": -0.439, "r²SCAN+rVV10": -0.518, "optB88-vdW": -0.433, "RPBE": -0.437}, "agreement_on_that": "The methods agree on the sign, and range over 0.09 eV an atom, or 19% of their mean.", "enthalpy_at_298_K": {"rev-vdW-DF2": -0.435, "r²SCAN+rVV10": -0.514, "optB88-vdW": -0.429, "RPBE": -0.433}, "free_energy_at_200_°C": {"rev-vdW-DF2": -0.408, "r²SCAN+rVV10": -0.487, "optB88-vdW": -0.402, "RPBE": -0.406}, "free_energy_at_300_°C": {"rev-vdW-DF2": -0.402, "r²SCAN+rVV10": -0.481, "optB88-vdW": -0.396, "RPBE": -0.4}, "free_energy_at_400_°C": {"rev-vdW-DF2": -0.396, "r²SCAN+rVV10": -0.475, "optB88-vdW": -0.39, "RPBE": -0.394}}, "in_rev-vdW-DF2": {"space_group": "P6_3/mmc (194)", "volume_in_Å³_an_atom": 17.15, "shortest_distances_in_Å": {"Al–Al": 2.551, "Al–Hf": 3.072, "Hf–Hf": 3.22}, "structure": {"cell": {"a_Å": 5.233, "b_Å": 5.233, "c_Å": 8.679, "alpha": 90.0, "beta": 90.0, "gamma": 120.0}, "fractional_positions": "Hf 0.3333 0.6667 0.4358; Hf 0.6667 0.3333 0.9358; Hf 0.6667 0.3333 0.5642; Hf 0.3333 0.6667 0.0642; Al 0.1708 0.3416 0.7500; Al 0.8292 0.1708 0.2500; Al 0.3416 0.1708 0.2500; Al 0.6584 0.8292 0.7500; Al 0.0000 0.0000 0.0000; Al 0.0000 0.0000 0.5000; Al 0.8292 0.6584 0.2500; Al 0.1708 0.8292 0.7500"}, "phonons": {"atoms_in_the_supercell": 36, "highest_in_cm⁻¹_with_no_LO–TO_splitting": 487, "zero_point_energy_in_eV_an_atom": 0.041, "entropy_at_298_K_in_J/K_a_mole_of_formula_units": 83.7}}, "run_times": ["rev-vdW-DF2 relaxation of a crystal (12 atoms): 14 s on 16 vCPUs (Intel Xeon).", "rev-vdW-DF2 single point, with a search for lower electronic states (12 atoms): 61 s on 16 vCPUs (Intel Xeon).", "r²SCAN+rVV10 single point, with a search for lower electronic states (12 atoms): 39 s on 16 vCPUs (AMD EPYC).", "optB88-vdW single point, with a search for lower electronic states (12 atoms): 67 s on 16 vCPUs (Intel Xeon).", "RPBE single point, with a search for lower electronic states (12 atoms): 16 s on 16 vCPUs (AMD EPYC).", "rev-vdW-DF2 forces for phonopy's finite displacements, in the DFT code (36 atoms): 57 s on 16 vCPUs (AMD EPYC)."]}